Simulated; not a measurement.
{"formula": "NiPd2Te2", "space_group": "Ibam", "property": "shifts of the vibrations at Γ with pressure", "method": {"name": "harmonic modes at Γ, from force constants by perturbation theory in r²SCAN, in cells with 2% less and more volume, with the shape and atoms relaxed", "program": "The DFT code, with our own scripts for the modes and their slopes", "known_error": "In our only test on a metal, Sb, the slope was nearly twice the measured one, while in 14 insulators without moments, half of 62 measured slopes, all under 10 cm⁻¹ per GPa, were met within 0.4."}, "notes": ["A Grüneisen parameter is −d ln ν/d ln V, and a slope is that times the frequency over the bulk modulus, both at zero pressure and 0 K.", "In our tests, two codes' Grüneisen parameters differed by up to 0.15 for lines above 170 cm⁻¹, and mostly by up to 0.4 for those from 90 to 150, and none under 90 was compared. For a line near 90 cm⁻¹ that pressure softens fast, they were −5.9 and −4.4.", "In our tests on 20 non-magnetic metals in r²SCAN, 1.5 times the k-points along each axis changed the highest line's Grüneisen parameter by 3% or less in 18, and by 10 and 14% in the other two.", "The k-points can move a metal's low modes far: in our tests a denser mesh raised one by half in one metal, and made a large imaginary one real in another.", "The values leave out spin–orbit coupling."], "caution": "Some of these results are doubtful; see the notes after them.", "structure": {"cell": {"a": 6.36, "b": 11.462, "c": 5.123}, "sites": [["Ni", "4a", 0, 0, 0.25], ["Pd", "8j", 0.132, 0.3953, 0], ["Te", "8j", 0.2213, 0.1441, 0]], "relaxed_in": "r²SCAN", "starting_structure": "a calculated one from the Materials Project"}, "values": {"highest_mode_slope_cm-1_per_GPa": 2.8, "highest_mode_gruneisen_parameter": 1.0, "least_gruneisen_parameter_of_modes_from_50_cm-1": -0.3, "modes": [{"frequency_cm-1": 62, "symmetry": "B1g", "allowed_in": "Raman", "gruneisen_parameter": 3.7, "slope_cm-1_per_GPa": 2.5, "kinetic_energy_and_motion": "Pd 52%, Te 48%"}, {"frequency_cm-1": 63, "symmetry": "B2u", "allowed_in": "infrared", "gruneisen_parameter": 8.3, "slope_cm-1_per_GPa": 5.7, "kinetic_energy_and_motion": "Pd 56%, Te 30%; stretches Pd–Te"}, {"frequency_cm-1": 67, "symmetry": "B3g", "allowed_in": "Raman", "gruneisen_parameter": 1.6, "slope_cm-1_per_GPa": 1.2, "kinetic_energy_and_motion": "Pd 60%, Te 37%"}, {"frequency_cm-1": 68, "symmetry": "B3u", "allowed_in": "infrared", "gruneisen_parameter": 5.0, "slope_cm-1_per_GPa": 3.7, "kinetic_energy_and_motion": "Pd 99%; stretches Pd–Te"}, {"frequency_cm-1": 74, "symmetry": "Au", "allowed_in": "neither Raman nor infrared", "gruneisen_parameter": -0.3, "slope_cm-1_per_GPa": -0.2, "kinetic_energy_and_motion": "Pd 56%, Te 44%"}, {"frequency_cm-1": 86, "symmetry": "B3u", "allowed_in": "infrared", "gruneisen_parameter": 3.2, "slope_cm-1_per_GPa": 3.0, "kinetic_energy_and_motion": "Te 79%, Ni 17%"}, {"frequency_cm-1": 89, "symmetry": "Ag", "allowed_in": "Raman", "gruneisen_parameter": 2.1, "slope_cm-1_per_GPa": 2.0, "kinetic_energy_and_motion": "Pd 83%, Te 17%; stretches Pd–Te"}, {"frequency_cm-1": 90, "symmetry": "B2g", "allowed_in": "Raman", "gruneisen_parameter": 0.2, "slope_cm-1_per_GPa": 0.2, "kinetic_energy_and_motion": "Pd 57%, Te 40%"}, {"frequency_cm-1": 99, "symmetry": "B1g", "allowed_in": "Raman", "gruneisen_parameter": 3.9, "slope_cm-1_per_GPa": 4.1, "kinetic_energy_and_motion": "Te 85%"}, {"frequency_cm-1": 102, "symmetry": "B2u", "allowed_in": "infrared", "gruneisen_parameter": 0.6, "slope_cm-1_per_GPa": 0.7, "kinetic_energy_and_motion": "Pd 71%, Te 28%"}, {"frequency_cm-1": 106, "symmetry": "Ag", "allowed_in": "Raman", "gruneisen_parameter": 1.8, "slope_cm-1_per_GPa": 2.0, "kinetic_energy_and_motion": "Pd 77%, Te 23%"}, {"frequency_cm-1": 111, "symmetry": "B1u", "allowed_in": "infrared", "gruneisen_parameter": 1.0, "slope_cm-1_per_GPa": 1.2, "kinetic_energy_and_motion": "Pd 55%, Ni 26%, Te 19%; stretches Pd–Te"}, {"frequency_cm-1": 112, "symmetry": "B1g", "allowed_in": "Raman", "gruneisen_parameter": 2.7, "slope_cm-1_per_GPa": 3.3, "kinetic_energy_and_motion": "Pd 89%"}, {"frequency_cm-1": 116, "symmetry": "B3g", "allowed_in": "Raman", "gruneisen_parameter": 1.1, "slope_cm-1_per_GPa": 1.4, "kinetic_energy_and_motion": "Pd 34%, Ni 33%, Te 33%; stretches Pd–Te"}, {"frequency_cm-1": 144, "symmetry": "B2g", "allowed_in": "Raman", "gruneisen_parameter": 1.0, "slope_cm-1_per_GPa": 1.5, "kinetic_energy_and_motion": "Te 39%, Pd 39%, Ni 23%; stretches Pd–Te"}, {"frequency_cm-1": 151, "symmetry": "Au", "allowed_in": "neither Raman nor infrared", "gruneisen_parameter": 0.9, "slope_cm-1_per_GPa": 1.5, "kinetic_energy_and_motion": "Te 56%, Pd 44%; stretches Pd–Te"}, {"frequency_cm-1": 153, "symmetry": "Ag", "allowed_in": "Raman", "gruneisen_parameter": 2.0, "slope_cm-1_per_GPa": 3.3, "kinetic_energy_and_motion": "Te 70%, Pd 30%; stretches Pd–Te"}, {"frequency_cm-1": 154, "symmetry": "B1g", "allowed_in": "Raman", "gruneisen_parameter": 1.0, "slope_cm-1_per_GPa": 1.7, "kinetic_energy_and_motion": "Pd 51%, Te 47%; stretches Pd–Te"}, {"frequency_cm-1": 155, "symmetry": "B3u", "allowed_in": "infrared", "gruneisen_parameter": 1.5, "slope_cm-1_per_GPa": 2.5, "kinetic_energy_and_motion": "Pd 56%, Te 42%; stretches Pd–Te"}, {"frequency_cm-1": 157, "symmetry": "B2u", "allowed_in": "infrared", "gruneisen_parameter": 1.6, "slope_cm-1_per_GPa": 2.7, "kinetic_energy_and_motion": "Te 61%, Pd 32%; stretches Pd–Te"}, {"frequency_cm-1": 166, "symmetry": "B1u", "allowed_in": "infrared", "gruneisen_parameter": 1.4, "slope_cm-1_per_GPa": 2.5, "kinetic_energy_and_motion": "Ni 63%, Te 33%; stretches Ni–Te and Pd–Te"}, {"frequency_cm-1": 172, "symmetry": "B3g", "allowed_in": "Raman", "gruneisen_parameter": 1.81, "slope_cm-1_per_GPa": 3.4, "kinetic_energy_and_motion": "Ni 64%, Te 30%; stretches Ni–Te"}, {"frequency_cm-1": 176, "symmetry": "Ag", "allowed_in": "Raman", "gruneisen_parameter": 1.2, "slope_cm-1_per_GPa": 2.3, "kinetic_energy_and_motion": "Te 90%"}, {"frequency_cm-1": 187, "symmetry": "B2g", "allowed_in": "Raman", "gruneisen_parameter": 1.83, "slope_cm-1_per_GPa": 3.7, "kinetic_energy_and_motion": "Ni 75%, Te 21%; stretches Ni–Te"}, {"frequency_cm-1": 203, "symmetry": "B3u", "allowed_in": "infrared", "gruneisen_parameter": 1.74, "slope_cm-1_per_GPa": 3.8, "kinetic_energy_and_motion": "Ni 70%, Te 30%; stretches Ni–Te"}, {"frequency_cm-1": 218, "symmetry": "B2u", "allowed_in": "infrared", "gruneisen_parameter": 1.63, "slope_cm-1_per_GPa": 3.8, "kinetic_energy_and_motion": "Ni 67%, Te 32%; stretches Ni–Te"}, {"frequency_cm-1": 261, "symmetry": "B1g", "allowed_in": "Raman", "gruneisen_parameter": 1.0, "slope_cm-1_per_GPa": 2.8, "kinetic_energy_and_motion": "Ni 89%; stretches Ni–Te"}], "bulk_modulus_GPa": 93, "percent_change_of_axes_for_1_percent_of_volume": {"a": 0.33, "b": 0.63, "c": 0.03}}, "ground_state": {"method": "r²SCAN", "program": "dft", "energy_above_hull_meV_per_atom": 21, "magnetic_order": "none"}, "notes_on_the_results": {"notes": ["If it's really a metal, free electrons largely hide the infrared lines.", "A separate calculation of its harmonic spectrum, by frozen waves, found no imaginary mode at its own wavevectors."]}, "run_times": {"this_property": ["r²SCAN relaxation in a fixed cell, 8 runs (10 atoms, 576 k-points): from 16 s (1 step) to 33 s (4 steps) on 16 vCPUs, summing to 3.5 min.", "r²SCAN DFPT Γ-point phonons with their ground state, 3 runs (10 atoms, 576 k-points): 32 to 43 min each on 16 vCPUs (AMD EPYC), summing to 1.8 h.", "Together these used 30 vCPU-hours."]}}